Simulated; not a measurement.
{"fragment": "AlCl2", "formula": "AlCl2", "face": "RuAl(100)", "about": "Part of a network of reactions for the thermal atomic layer deposition of RuAl on itself. The slab was cut from the crystal at rev-vdW-DF2's lattice (a = 2.993 Å), and is 8.8 Å thick, with its lowest 57% of atoms held and Al outermost. In rev-vdW-DF2 it had the lowest surface energy of 8 endings of 5 low-index faces that aren't polar, each in its smallest cell, at chemical potentials midway between those of the film's equilibria with its two neighbouring solids. In rev-vdW-DF2's tests of this slab with Cl, CO and an adatom, a finer k-mesh than the energies' moved an energy of adsorption by up to 0.02 eV (0.9%), a wider cell (where the site was the same) by 0.02 eV (0.9%), and more held layers by 0.02 eV (1.2%), where the percentages are of those energies' mean size.", "method": "Plane-wave PAW DFT. rev-vdW-DF2 made the structures and vibrations, from starts that learned potentials proposed, and r²SCAN+rVV10, optB88-vdW and RPBE are single points on those structures. optB88-vdW is close kin to rev-vdW-DF2, so their agreement shows little, and RPBE has no dispersion, so it binds large fragments too weakly. A star marks what is adsorbed. Each fragment is alone in its cell on a clean face, where a film that grows is crowded and rough. Energies are electronic, with no zero-point energy unless they say so. The slab is Al48Ru36, with its lowest 48 atoms held, in a cell of 1.07 nm² by 25 Å, with a dipole correction. Its k-mesh is 2×2 shifted for structures and 3×3 for energies, which are extrapolated from a Gaussian smearing of 0.2 eV. Each energy had a search for lower electronic states. rev-vdW-DF2's also tested for a magnet, and the other methods have spin only where it found one. Free molecules and solids were relaxed in rev-vdW-DF2 too, in cells and meshes of their own, and each method has one cutoff for them and the slab. Atoms count as bonded within 1.22 times the sum of their covalent radii plus 0.1 Å, and hollows of different stacking aren't told apart. Wavenumbers are with the slab held still, so by the reduced mass the stretch of a bond to one of its atoms is too low, by up to about half where that atom is much the lighter.", "search": "The learned potential PET-MAD relaxed 112 starts, which were made by docking it at random sites. It then tried 64 changes to the lowest. Another learned potential relaxed 144 more starts. DFT relaxed 4 of the proposed structures.", "known_errors": ["Against 9 binding energies of H, O and small molecules on Ru, Rh and Ir, derived from measurements, the mean absolute error was 0.33 eV (29% of the mean size) in rev-vdW-DF2, 0.49 (43%) in r²SCAN+rVV10, 0.33 (29%) in optB88-vdW and 0.29 (25%) in RPBE. In rev-vdW-DF2, all of them were too strong. RPBE's error is mostly that of NH₃ and two alkanes, which it binds too weakly or not at all. In rev-vdW-DF2, 7 differences between them of over 0.2 eV (0.61 on average) were 25% off, and 100% had the right sign. So rev-vdW-DF2 missed our pass mark (0.2 eV and 25%, with differences under 50% off and 85% right in sign). Trends between faces are barely tested. No measured case had a halogen, a precursor or a large ligand, or was on Mo or a compound.", "In all 26 whole reactions that were checked against tabulated enthalpies (of metal halides, carbonyls and RuO₄), all four methods put the way from the gaseous precursor to the film too far uphill, by a mean 1.6 to 1.9 eV a molecule (47% to 57% of the mean size). Their spread doesn't show this error, and how it's shared among the steps is unknown.", "A random 75 early fragments were searched again, about three times as hard and from another seed. In rev-vdW-DF2 that found a state over 0.1 eV lower (3% of a mean formation energy) in 6 of them, by at most 0.8 eV. The larger ones among them had had about 50 to 65 starts on PET-MAD, where later ones have 112."], "first_starts_that_became_something_else_on_PET-MAD": {"AlCl* + Cl*": 4, "Al* + 2 Cl*": 1}, "formation_energy_eV": {"reaction": "Al(solid) + 2 HCl(g) → AlCl2* + H2(g)", "rev-vdW-DF2": -3.1, "r²SCAN+rVV10": -3.2, "optB88-vdW": -3.35, "RPBE": -2.51, "range": "0.84 eV, 28% of their mean size (0.25 eV without RPBE)", "signs": "agree"}, "in_rev-vdW-DF2": {"bonded": "Al to 4 Al and 1 Ru; Cl to 1 Al", "bonds_to_the_slab_Å": {"Al1–Ru(s)": [2.38], "Al1–Al(s)": [2.78, 2.81, 2.82, 2.82], "Cl3–Al(s)": [2.71]}, "own_bonds_Å": {"Al1–Cl2": 2.17, "Al1–Cl3": 2.21}, "bader_charge_e": 0.23, "bader_charges_e": {"Al1": 1.92, "Cl2": -0.84, "Cl3": -0.86}, "work_function_eV": {"clean": 3.36, "with_it": 3.91}, "d_band_centre_of_the_bonded_atoms_when_clean_eV": -1.24, "largest_move_of_a_slab_atom_Å": 0.55, "wavenumbers_cm-1": "28 55 65 111 143 148 217 438 476", "poses_and_their_eV_above_it_on_the_structures_mesh": [["Al to 4 Al and 1 Ru; Cl to 1 Al", 0.0], ["Al to 4 Al; Cl to 1 Al (×2)", 0.03]], "structure_Å": "Al1 0.00 0.00 1.67; Cl2 1.70 0.34 2.98; Cl3 -1.86 -0.37 2.80; Ru(s) 0.00 0.00 -0.71; Al(s) 2.27 0.46 0.09; Al(s) -2.27 -0.46 0.13; Al(s) 0.45 -2.27 0.05; Al(s) -0.45 2.27 0.05"}, "run_times": ["a search for a fragment's poses with the learned potential PET-MAD (87 atoms): 354 s on 16 vCPUs (AMD EPYC).", "relaxations with a learned potential, and not DFT (87 atoms): 12 s on one shared H100.", "rev-vdW-DF2 relaxation of a slab, 5 runs (84 to 87 atoms): 28 to 173 s each on 16 vCPUs (AMD EPYC).", "rev-vdW-DF2 single point on a slab, with a search for lower electronic states, 4 runs (84 to 87 atoms): 19 to 294 s each on 16 vCPUs (AMD EPYC).", "r²SCAN+rVV10 single point on a slab, with a search for lower electronic states, 2 runs (84 to 87 atoms): 89 to 150 s each on 16 vCPUs (AMD EPYC).", "optB88-vdW single point on a slab, with a search for lower electronic states, 2 runs (84 to 87 atoms): 42 to 43 s each on 16 vCPUs (AMD EPYC).", "RPBE single point on a slab, with a search for lower electronic states, 2 runs (84 to 87 atoms): 21 to 34 s each on 16 vCPUs (AMD EPYC).", "rev-vdW-DF2 force constants of an adsorbate by finite differences in the DFT code (87 atoms): 204 s on 16 vCPUs (AMD EPYC)."]}